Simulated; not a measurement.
{"material": "amorphous Ge₀.₉Ga₀.₁O₁.₉₅ on 4H-SiC", "family": "amorphous insulators on GaN and silicon carbide", "design": {"channel": "4H-SiC", "host": "Ge", "guest": "Ga", "share": 0.1, "nitrogen": 0}, "what": "one periodic stack of amorphous Ge₀.₉Ga₀.₁O₁.₉₅ and 4H-SiC(0001), with two interfaces", "formula": "Ga4C120Ge33H24O84Si120", "method": "Quenched from the melt with the learned potential PET-MAD, and partly relaxed in r²SCAN with the channel's inner planes held. The barriers use this stack's line-up, HSE06 edges for the channel, and dielectric-dependent PBE0 edges for the vibrating glass. The channel is two mirrored halves, whose backs are capped with hydrogen and face each other across a gap.", "check_against_measurements": {"summary": "Barriers for holes were compared with 18 photoemission values from three groups, mostly of simple oxides on GaN. A change of insulator within one group's values was 0.63 eV off, against 1.03 eV for predicting no change, but among the metal oxides alone it was hardly better than predicting no change. Barriers for electrons failed the same check (1.6 eV off, no better than no change), and oxynitrides, the interface's own dipole and the other properties are unchecked.", "properties": {"barrier for holes": {"bar": "missed, with an error in a change of 0.63 eV, where 0.5 was allowed and predicting no change gives 1.03", "least_change_taken_as_resolved": "0.65 eV"}}, "failed": {"barrier for electrons": "an error in a change of 1.63 eV, against a bar of 0.50 and 1.60 for predicting no change"}}, "known_limit": "Against 12 measured cases on GaN and SiC, ten of this method's conduction edges were within about 0.8 eV, as often high as low. MgO's was about 3 eV too low, and that of an oxide of Al and Ti 1.5 eV too high. So a change in the barrier for electrons between insulators was no better than predicting none.", "caveats": ["By our own rule, a cell is partly crystallised if its cations' strongest Bragg peak is over half a perfect crystal's. Glassy ones have 0.15 to 0.4 of it, and some lie between.", "The hybrid's gaps of these glasses can miss those of real films by about 2 eV either way. Silica's is 9.9 eV against a measured 8.9 (Afanas'ev and Stesmans, 2000), and MgO's barriers on GaN are 2.3 eV for holes and 0.1 for electrons, against a measured 1.2 and 2.8 (Supardan and colleagues, 2019)."], "quench_ps": 13.8, "partly_crystallised": false, "strongest_bragg_peak_of_the_cations": 0.221, "barriers_ev": {"electrons": 0.409, "holes": 3.081}, "r2scan_gap_at_one_k_point_ev": 2.121, "largest_force_left_ev_angstrom": 0.054, "structure_from_learned_potential": {"lattice_angstrom": [[9.228, 5.328, 0.0], [-9.228, 5.328, 0.0], [0.0, 0.0, 47.076]], "sites_fractional": [["Si", 0.0099, 0.5033, 0.5859], ["Si", 0.1677, 0.8417, 0.5819], ["Si", 0.0023, 0.0003, 0.58], ["Si", 0.1633, 0.3275, 0.5833], ["Si", 0.3364, 0.6738, 0.5821], ["Si", 0.3405, 0.1754, 0.5809], ["Si", 0.5016, 0.509, 0.5814], ["Si", 0.6711, 0.845, 0.5828], ["Si", 0.4979, 0.0012, 0.5806], ["Si", 0.6677, 0.3337, 0.5815], ["Si", 0.8273, 0.6646, 0.5831], ["Si", 0.8326, 0.1685, 0.5816], ["C", 0.1683, 0.6721, 0.5701], ["C", 0.3341, 0.005, 0.5679], ["C", 0.1699, 0.1681, 0.5681], ["C", 0.3295, 0.5009, 0.5701], ["C", 0.5018, 0.8364, 0.5682], ["C", 0.5049, 0.342, 0.568], ["C", 0.6681, 0.6745, 0.5688], ["C", 0.8371, 0.0048, 0.5681], ["C", 0.6655, 0.1669, 0.5681], ["C", 0.8389, 0.5016, 0.571], ["C", 0.9968, 0.8302, 0.5688], ["C", 0.0013, 0.336, 0.5698], ["Si", 0.1663, 0.6671, 0.5293], ["Si", 0.3333, 0.0007, 0.5282], ["Si", 0.1673, 0.1673, 0.5284], ["Si", 0.3322, 0.4999, 0.5292], ["Si", 0.5003, 0.8335, 0.5285], ["Si", 0.5009, 0.3349, 0.5284], ["Si", 0.6672, 0.6684, 0.5288], ["Si", 0.8336, 0.0006, 0.5284], ["Si", 0.6664, 0.1666, 0.5284], ["Si", 0.8352, 0.5005, 0.5297], ["Si", 0.999, 0.832, 0.5286], ["Si", 0.0003, 0.3344, 0.5293], ["C", 0.1667, 0.5, 0.5154], ["C", 0.3333, 0.8333, 0.5154], ["C", 0.1667, 1.0, 0.5154], ["C", 0.3333, 0.3333, 0.5154], ["C", 0.5, 0.6667, 0.5154], ["C", 0.5, 0.1667, 0.5154], ["C", 0.6667, 0.5, 0.5154], ["C", 0.8333, 0.8333, 0.5154], ["C", 0.6667, 1.0, 0.5154], ["C", 0.8333, 0.3333, 0.5154], ["C", 0.0, 0.6667, 0.5154], ["C", 0.0, 0.1667, 0.5154], ["Si", 0.1667, 0.5, 0.4752], ["Si", 0.3333, 0.8333, 0.4752], ["Si", 0.1667, 1.0, 0.4752], ["Si", 0.3333, 0.3333, 0.4752], ["Si", 0.5, 0.6667, 0.4752], ["Si", 0.5, 0.1667, 0.4752], ["Si", 0.6667, 0.5, 0.4752], ["Si", 0.8333, 0.8333, 0.4752], ["Si", 0.6667, 1.0, 0.4752], ["Si", 0.8333, 0.3333, 0.4752], ["Si", 0.0, 0.6667, 0.4752], ["Si", 0.0, 0.1667, 0.4752], ["C", 0.1667, 0.6667, 0.4618], ["C", 0.3333, 0.0, 0.4618], ["C", 0.1667, 0.1667, 0.4618], ["C", 0.3333, 0.5, 0.4618], ["C", 0.5, 0.8333, 0.4618], ["C", 0.5, 0.3333, 0.4618], ["C", 0.6667, 0.6667, 0.4618], ["C", 0.8333, 0.0, 0.4618], ["C", 0.6667, 0.1667, 0.4618], ["C", 0.8333, 0.5, 0.4618], ["C", 0.0, 0.8333, 0.4618], ["C", 0.0, 0.3333, 0.4618], ["Si", 0.1667, 0.6667, 0.4217], ["Si", 0.3333, 0.0, 0.4217], ["Si", 0.1667, 0.1667, 0.4217], ["Si", 0.3333, 0.5, 0.4217], ["Si", 0.5, 0.8333, 0.4217], ["Si", 0.5, 0.3333, 0.4217], ["Si", 0.6667, 0.6667, 0.4217], ["Si", 0.8333, 0.0, 0.4217], ["Si", 0.6667, 0.1667, 0.4217], ["Si", 0.8333, 0.5, 0.4217], ["Si", 0.0, 0.8333, 0.4217], ["Si", 0.0, 0.3333, 0.4217], ["C", 1.0, 0.5, 0.4084], ["C", 0.1667, 0.8333, 0.4084], ["C", 0.0, 0.0, 0.4084], ["C", 0.1667, 0.3333, 0.4084], ["C", 0.3333, 0.6667, 0.4084], ["C", 0.3333, 0.1667, 0.4084], ["C", 0.5, 0.5, 0.4084], ["C", 0.6667, 0.8333, 0.4084], ["C", 0.5, 1.0, 0.4084], ["C", 0.6667, 0.3333, 0.4084], ["C", 0.8333, 0.6667, 0.4084], ["C", 0.8333, 0.1667, 0.4084], ["Si", 1.0, 0.5, 0.3682], ["Si", 0.1667, 0.8333, 0.3682], ["Si", 0.0, 0.0, 0.3682], ["Si", 0.1667, 0.3333, 0.3682], ["Si", 0.3333, 0.6667, 0.3682], ["Si", 0.3333, 0.1667, 0.3682], ["Si", 0.5, 0.5, 0.3682], ["Si", 0.6667, 0.8333, 0.3682], ["Si", 0.5, 1.0, 0.3682], ["Si", 0.6667, 0.3333, 0.3682], ["Si", 0.8333, 0.6667, 0.3682], ["Si", 0.8333, 0.1667, 0.3682], ["C", 0.1667, 0.6667, 0.3548], ["C", 0.3333, 0.0, 0.3548], ["C", 0.1667, 0.1667, 0.3548], ["C", 0.3333, 0.5, 0.3548], ["C", 0.5, 0.8333, 0.3548], ["C", 0.5, 0.3333, 0.3548], ["C", 0.6667, 0.6667, 0.3548], ["C", 0.8333, 0.0, 0.3548], ["C", 0.6667, 0.1667, 0.3548], ["C", 0.8333, 0.5, 0.3548], ["C", 0.0, 0.8333, 0.3548], ["C", 0.0, 0.3333, 0.3548], ["H", 0.1667, 0.6667, 0.3321], ["H", 0.3333, 0.0, 0.3321], ["H", 0.1667, 0.1667, 0.3321], ["H", 0.3333, 0.5, 0.3321], ["H", 0.5, 0.8333, 0.3321], ["H", 0.5, 0.3333, 0.3321], ["H", 0.6667, 0.6667, 0.3321], ["H", 0.8333, 0.0, 0.3321], ["H", 0.6667, 0.1667, 0.3321], ["H", 0.8333, 0.5, 0.3321], ["H", 0.0, 0.8333, 0.3321], ["H", 0.0, 0.3333, 0.3321], ["Si", 0.9988, 0.496, 0.0002], ["Si", 0.1673, 0.8316, 0.0011], ["Si", 0.004, 0.0021, 0.9999], ["Si", 0.1651, 0.3352, 0.9995], ["Si", 0.3323, 0.6707, 0.0006], ["Si", 0.335, 0.1643, 0.9983], ["Si", 0.4962, 0.5025, 0.9978], ["Si", 0.6656, 0.8367, 0.0], ["Si", 0.5057, 0.0027, 0.0024], ["Si", 0.6647, 0.335, 0.9989], ["Si", 0.8379, 0.675, 0.9982], ["Si", 0.8344, 0.1686, 0.0014], ["C", 0.1642, 0.6645, 0.0138], ["C", 0.335, 0.9995, 0.0135], ["C", 0.17, 0.1694, 0.0122], ["C", 0.3322, 0.5027, 0.0127], ["C", 0.5002, 0.834, 0.0144], ["C", 0.4982, 0.3357, 0.0121], ["C", 0.667, 0.6682, 0.0116], ["C", 0.835, 0.0007, 0.0132], ["C", 0.6689, 0.1715, 0.0142], ["C", 0.8335, 0.5039, 0.0115], ["C", 0.0024, 0.8356, 0.0136], ["C", 0.0003, 0.3335, 0.0147], ["Si", 0.1661, 0.6659, 0.0537], ["Si", 0.3335, 0.0002, 0.0535], ["Si", 0.1676, 0.1674, 0.0529], ["Si", 0.3332, 0.5002, 0.0531], ["Si", 0.5001, 0.8332, 0.054], ["Si", 0.4994, 0.3339, 0.0526], ["Si", 0.6666, 0.6664, 0.0526], ["Si", 0.8338, 1.0, 0.0534], ["Si", 0.6672, 0.168, 0.0539], ["Si", 0.8331, 0.5008, 0.0527], ["Si", 0.0, 0.8335, 0.0535], ["Si", 0.0003, 0.3335, 0.054], ["C", 0.1667, 0.5, 0.0667], ["C", 0.3333, 0.8333, 0.0667], ["C", 0.1667, 1.0, 0.0667], ["C", 0.3333, 0.3333, 0.0667], ["C", 0.5, 0.6667, 0.0667], ["C", 0.5, 0.1667, 0.0667], ["C", 0.6667, 0.5, 0.0667], ["C", 0.8333, 0.8333, 0.0667], ["C", 0.6667, 1.0, 0.0667], ["C", 0.8333, 0.3333, 0.0667], ["C", 0.0, 0.6667, 0.0667], ["C", 0.0, 0.1667, 0.0667], ["Si", 0.1667, 0.5, 0.107], ["Si", 0.3333, 0.8333, 0.107], ["Si", 0.1667, 1.0, 0.107], ["Si", 0.3333, 0.3333, 0.107], ["Si", 0.5, 0.6667, 0.107], ["Si", 0.5, 0.1667, 0.107], ["Si", 0.6667, 0.5, 0.107], ["Si", 0.8333, 0.8333, 0.107], ["Si", 0.6667, 1.0, 0.107], ["Si", 0.8333, 0.3333, 0.107], ["Si", 0.0, 0.6667, 0.107], ["Si", 0.0, 0.1667, 0.107], ["C", 0.1667, 0.6667, 0.1204], ["C", 0.3333, 0.0, 0.1204], ["C", 0.1667, 0.1667, 0.1204], ["C", 0.3333, 0.5, 0.1204], ["C", 0.5, 0.8333, 0.1204], ["C", 0.5, 0.3333, 0.1204], ["C", 0.6667, 0.6667, 0.1204], ["C", 0.8333, 0.0, 0.1204], ["C", 0.6667, 0.1667, 0.1204], ["C", 0.8333, 0.5, 0.1204], ["C", 0.0, 0.8333, 0.1204], ["C", 0.0, 0.3333, 0.1204], ["Si", 0.1667, 0.6667, 0.1605], ["Si", 0.3333, 0.0, 0.1605], ["Si", 0.1667, 0.1667, 0.1605], ["Si", 0.3333, 0.5, 0.1605], ["Si", 0.5, 0.8333, 0.1605], ["Si", 0.5, 0.3333, 0.1605], ["Si", 0.6667, 0.6667, 0.1605], ["Si", 0.8333, 0.0, 0.1605], ["Si", 0.6667, 0.1667, 0.1605], ["Si", 0.8333, 0.5, 0.1605], ["Si", 0.0, 0.8333, 0.1605], ["Si", 0.0, 0.3333, 0.1605], ["C", 1.0, 0.5, 0.1737], ["C", 0.1667, 0.8333, 0.1737], ["C", 0.0, 0.0, 0.1737], ["C", 0.1667, 0.3333, 0.1737], ["C", 0.3333, 0.6667, 0.1737], ["C", 0.3333, 0.1667, 0.1737], ["C", 0.5, 0.5, 0.1737], ["C", 0.6667, 0.8333, 0.1737], ["C", 0.5, 1.0, 0.1737], ["C", 0.6667, 0.3333, 0.1737], ["C", 0.8333, 0.6667, 0.1737], ["C", 0.8333, 0.1667, 0.1737], ["Si", 1.0, 0.5, 0.2139], ["Si", 0.1667, 0.8333, 0.2139], ["Si", 0.0, 0.0, 0.2139], ["Si", 0.1667, 0.3333, 0.2139], ["Si", 0.3333, 0.6667, 0.2139], ["Si", 0.3333, 0.1667, 0.2139], ["Si", 0.5, 0.5, 0.2139], ["Si", 0.6667, 0.8333, 0.2139], ["Si", 0.5, 1.0, 0.2139], ["Si", 0.6667, 0.3333, 0.2139], ["Si", 0.8333, 0.6667, 0.2139], ["Si", 0.8333, 0.1667, 0.2139], ["C", 0.1667, 0.6667, 0.2273], ["C", 0.3333, 0.0, 0.2273], ["C", 0.1667, 0.1667, 0.2273], ["C", 0.3333, 0.5, 0.2273], ["C", 0.5, 0.8333, 0.2273], ["C", 0.5, 0.3333, 0.2273], ["C", 0.6667, 0.6667, 0.2273], ["C", 0.8333, 0.0, 0.2273], ["C", 0.6667, 0.1667, 0.2273], ["C", 0.8333, 0.5, 0.2273], ["C", 0.0, 0.8333, 0.2273], ["C", 0.0, 0.3333, 0.2273], ["H", 0.1667, 0.6667, 0.2501], ["H", 0.3333, 0.0, 0.2501], ["H", 0.1667, 0.1667, 0.2501], ["H", 0.3333, 0.5, 0.2501], ["H", 0.5, 0.8333, 0.2501], ["H", 0.5, 0.3333, 0.2501], ["H", 0.6667, 0.6667, 0.2501], ["H", 0.8333, 0.0, 0.2501], ["H", 0.6667, 0.1667, 0.2501], ["H", 0.8333, 0.5, 0.2501], ["H", 0.0, 0.8333, 0.2501], ["H", 0.0, 0.3333, 0.2501], ["O", 0.3407, 0.6908, 0.6172], ["Ge", 0.1001, 0.9438, 0.6397], ["O", 0.5268, 0.2307, 0.914], ["O", 0.3595, 0.1795, 0.7652], ["O", 0.7407, 0.7111, 0.7499], ["O", 0.1624, 0.0912, 0.8138], ["O", 0.4725, 0.8577, 0.8421], ["O", 0.8256, 0.1666, 0.6159], ["O", 0.4598, 0.1344, 0.6637], ["O", 0.5264, 0.0088, 0.9675], ["O", 0.9233, 0.4449, 0.8173], ["O", 0.6721, 0.0335, 0.9189], ["O", 0.4298, 0.5062, 0.7684], ["Ge", 0.8035, 0.4903, 0.7988], ["O", 0.7087, 0.0812, 0.8121], ["Ge", 0.5569, 0.0399, 0.8322], ["O", 0.252, 0.8696, 0.8706], ["O", 0.6735, 0.8696, 0.6172], ["Ge", 0.5082, 0.2681, 0.6383], ["O", 0.5584, 0.9147, 0.6619], ["O", 0.9737, 0.6461, 0.8701], ["Ge", 0.2349, 0.7442, 0.9425], ["O", 0.7284, 0.5809, 0.8168], ["O", 0.4875, 0.995, 0.6155], ["Ge", 0.5709, 0.0814, 0.6806], ["Ge", 0.2983, 0.8544, 0.703], ["Ge", 0.6487, 0.5897, 0.6402], ["O", 0.8428, 0.9012, 0.7084], ["O", 0.6581, 0.3206, 0.6159], ["O", 0.9799, 0.2417, 0.9154], ["O", 0.1923, 0.7274, 0.817], ["Ge", 0.0755, 0.831, 0.8787], ["Ge", 0.568, 0.6754, 0.7583], ["O", 0.2815, 0.8378, 0.6648], ["Ga", 0.9828, 0.5457, 0.8994], ["O", 0.6578, 0.7087, 0.6661], ["O", 0.8387, 0.3984, 0.9164], ["Ge", 0.7235, 0.7218, 0.7016], ["O", 0.6625, 0.3415, 0.781], ["Ge", 0.0655, 0.1881, 0.6477], ["O", 0.3381, 0.1449, 0.964], ["Ge", 0.8397, 0.0632, 0.9069], ["O", 0.842, 0.1769, 0.9668], ["Ge", 0.9896, 0.3199, 0.949], ["O", 0.1389, 0.2543, 0.7702], ["O", 0.8384, 0.0293, 0.7644], ["Ge", 0.3313, 0.4907, 0.8692], ["Ge", 0.6507, 0.5697, 0.8501], ["O", 0.9505, 0.6089, 0.7765], ["Ge", 0.8561, 0.906, 0.8538], ["O", 0.3849, 0.8995, 0.9263], ["Ge", 0.2796, 0.2218, 0.8377], ["O", 0.3359, 0.6935, 0.9658], ["O", 0.0147, 0.9988, 0.9653], ["Ge", 0.4017, 0.8428, 0.6387], ["O", 0.8108, 0.6159, 0.7011], ["O", 0.1507, 0.6073, 0.9184], ["O", 0.745, 0.1696, 0.6686], ["O", 0.1814, 0.5366, 0.7754], ["Ga", 0.4454, 0.0924, 0.9426], ["O", 0.0002, 0.4796, 0.9653], ["O", 0.4885, 0.5735, 0.8485], ["O", 0.1781, 0.8661, 0.6167], ["Ge", 0.2438, 0.4309, 0.7599], ["Ge", 0.074, 0.5771, 0.7968], ["O", 0.152, 0.305, 0.6176], ["Ge", 0.988, 0.698, 0.6881], ["O", 0.9799, 0.7994, 0.6599], ["O", 0.1732, 0.1102, 0.6586], ["O", 0.0219, 0.5585, 0.6791], ["O", 0.2427, 0.5909, 0.8652], ["O", 0.5037, 0.5258, 0.6158], ["Ge", 0.4851, 0.2348, 0.7927], ["O", 0.0586, 0.829, 0.917], ["O", 0.4762, 0.5036, 0.9634], ["Ge", 0.7442, 0.0287, 0.6425], ["O", 0.2117, 0.3281, 0.8515], ["Ge", 0.556, 0.8841, 0.9401], ["O", 0.3395, 0.1663, 0.8676], ["O", 0.6585, 0.5577, 0.9197], ["O", 0.356, 0.1905, 0.6155], ["O", 0.576, 0.4246, 0.6591], ["Ge", 0.1786, 0.1149, 0.7764], ["Ga", 0.6854, 0.4097, 0.93], ["O", 0.6508, 0.321, 0.9647], ["O", 0.4422, 0.3289, 0.8183], ["O", 0.831, 0.0408, 0.8698], ["O", 0.7604, 0.7317, 0.8683], ["Ge", 0.9433, 0.8555, 0.9408], ["O", 0.4676, 0.009, 0.7113], ["Ge", 0.5033, 0.5652, 0.9276], ["O", 0.1488, 0.336, 0.9649], ["O", 0.6382, 0.4213, 0.8687], ["O", 0.1266, 0.8251, 0.7108], ["O", 0.3623, 0.4495, 0.9039], ["O", 0.0586, 0.3239, 0.6676], ["Ge", 0.5216, 0.2385, 0.8762], ["O", 0.8215, 0.8945, 0.8176], ["O", 0.8031, 0.6516, 0.6179], ["O", 0.6571, 0.845, 0.9656], ["Ge", 0.1045, 0.4953, 0.6555], ["O", 0.1614, 0.8191, 0.9662], ["O", 0.8527, 0.6982, 0.963], ["Ge", 0.735, 0.9549, 0.7939], ["O", 0.8544, 0.9121, 0.9176], ["O", 0.5055, 0.7269, 0.9193], ["Ga", 0.8927, 0.9151, 0.7459], ["O", 0.6067, 0.1498, 0.8624], ["O", 0.4455, 0.0731, 0.81], ["Ge", 0.3434, 0.5925, 0.7037], ["O", 0.897, 0.0372, 0.6571], ["O", 0.0366, 0.9528, 0.8623], ["O", 0.0702, 0.9601, 0.7579], ["O", 0.2976, 0.5868, 0.6675], ["O", 0.0099, 0.9958, 0.6144], ["O", 0.568, 0.804, 0.7811], ["O", 0.5324, 0.6607, 0.7169], ["Ge", 0.2866, 0.7555, 0.8488], ["O", 0.0392, 0.5078, 0.6209], ["O", 0.2403, 0.4332, 0.7223], ["O", 0.3152, 0.7211, 0.7208]]}, "structure_after_r2scan": {"lattice_angstrom": [[9.228, 5.328, 0.0], [-9.228, 5.328, 0.0], [0.0, 0.0, 47.076]], "sites_fractional": [["Si", 0.0089, 0.5001, 0.5856], ["Si", 0.1669, 0.8385, 0.5819], ["Si", 0.0015, 0.9976, 0.5801], ["Si", 0.1625, 0.3247, 0.5833], ["Si", 0.3355, 0.6705, 0.582], ["Si", 0.3394, 0.1725, 0.581], ["Si", 0.4999, 0.5055, 0.5811], ["Si", 0.67, 0.8417, 0.5826], ["Si", 0.497, 0.9985, 0.5805], ["Si", 0.6668, 0.3309, 0.5816], ["Si", 0.8265, 0.6618, 0.5829], ["Si", 0.8321, 0.1657, 0.5818], ["C", 0.1676, 0.6695, 0.5701], ["C", 0.3332, 0.0025, 0.568], ["C", 0.1691, 0.1654, 0.5683], ["C", 0.3284, 0.4982, 0.57], ["C", 0.501, 0.834, 0.5682], ["C", 0.504, 0.3392, 0.5681], ["C", 0.667, 0.6716, 0.5687], ["C", 0.8366, 0.0024, 0.5682], ["C", 0.6652, 0.1646, 0.5683], ["C", 0.8379, 0.499, 0.571], ["C", 0.9961, 0.8279, 0.5689], ["C", 0.0005, 0.3332, 0.5699], ["Si", 0.1662, 0.6668, 0.5292], ["Si", 0.3331, 0.0003, 0.5283], ["Si", 0.1672, 0.1668, 0.5284], ["Si", 0.3318, 0.4993, 0.5291], ["Si", 0.5002, 0.8332, 0.5284], ["Si", 0.5008, 0.3344, 0.5284], ["Si", 0.667, 0.6681, 0.5287], ["Si", 0.8337, 0.0002, 0.5285], ["Si", 0.6663, 0.1661, 0.5284], ["Si", 0.835, 0.4999, 0.5296], ["Si", 0.9988, 0.8315, 0.5286], ["Si", 0.0001, 0.3336, 0.5293], ["C", 0.1667, 0.5, 0.5154], ["C", 0.3333, 0.8333, 0.5154], ["C", 0.1667, 1.0, 0.5154], ["C", 0.3333, 0.3333, 0.5154], ["C", 0.5, 0.6667, 0.5154], ["C", 0.5, 0.1667, 0.5154], ["C", 0.6667, 0.5, 0.5154], ["C", 0.8333, 0.8333, 0.5154], ["C", 0.6667, 1.0, 0.5154], ["C", 0.8333, 0.3333, 0.5154], ["C", 0.0, 0.6667, 0.5154], ["C", 0.0, 0.1667, 0.5154], ["Si", 0.1667, 0.5, 0.4752], ["Si", 0.3333, 0.8333, 0.4752], ["Si", 0.1667, 1.0, 0.4752], ["Si", 0.3333, 0.3333, 0.4752], ["Si", 0.5, 0.6667, 0.4752], ["Si", 0.5, 0.1667, 0.4752], ["Si", 0.6667, 0.5, 0.4752], ["Si", 0.8333, 0.8333, 0.4752], ["Si", 0.6667, 1.0, 0.4752], ["Si", 0.8333, 0.3333, 0.4752], ["Si", 0.0, 0.6667, 0.4752], ["Si", 0.0, 0.1667, 0.4752], ["C", 0.1667, 0.6667, 0.4618], ["C", 0.3333, 0.0, 0.4618], ["C", 0.1667, 0.1667, 0.4618], ["C", 0.3333, 0.5, 0.4618], ["C", 0.5, 0.8333, 0.4618], ["C", 0.5, 0.3333, 0.4618], ["C", 0.6667, 0.6667, 0.4618], ["C", 0.8333, 0.0, 0.4618], ["C", 0.6667, 0.1667, 0.4618], ["C", 0.8333, 0.5, 0.4618], ["C", 0.0, 0.8333, 0.4618], ["C", 0.0, 0.3333, 0.4618], ["Si", 0.1667, 0.6667, 0.4217], ["Si", 0.3333, 0.0, 0.4217], ["Si", 0.1667, 0.1667, 0.4217], ["Si", 0.3333, 0.5, 0.4217], ["Si", 0.5, 0.8333, 0.4217], ["Si", 0.5, 0.3333, 0.4217], ["Si", 0.6667, 0.6667, 0.4217], ["Si", 0.8333, 0.0, 0.4217], ["Si", 0.6667, 0.1667, 0.4217], ["Si", 0.8333, 0.5, 0.4217], ["Si", 0.0, 0.8333, 0.4217], ["Si", 0.0, 0.3333, 0.4217], ["C", 1.0, 0.5, 0.4084], ["C", 0.1667, 0.8333, 0.4084], ["C", 0.0, 0.0, 0.4084], ["C", 0.1667, 0.3333, 0.4084], ["C", 0.3333, 0.6667, 0.4084], ["C", 0.3333, 0.1667, 0.4084], ["C", 0.5, 0.5, 0.4084], ["C", 0.6667, 0.8333, 0.4084], ["C", 0.5, 1.0, 0.4084], ["C", 0.6667, 0.3333, 0.4084], ["C", 0.8333, 0.6667, 0.4084], ["C", 0.8333, 0.1667, 0.4084], ["Si", 1.0, 0.5, 0.3682], ["Si", 0.1667, 0.8333, 0.3682], ["Si", 0.0, 0.0, 0.3682], ["Si", 0.1667, 0.3333, 0.3682], ["Si", 0.3333, 0.6667, 0.3682], ["Si", 0.3333, 0.1667, 0.3682], ["Si", 0.5, 0.5, 0.3682], ["Si", 0.6667, 0.8333, 0.3682], ["Si", 0.5, 1.0, 0.3682], ["Si", 0.6667, 0.3333, 0.3682], ["Si", 0.8333, 0.6667, 0.3682], ["Si", 0.8333, 0.1667, 0.3682], ["C", 0.1667, 0.6667, 0.3548], ["C", 0.3333, 0.0, 0.3548], ["C", 0.1667, 0.1667, 0.3548], ["C", 0.3333, 0.5, 0.3548], ["C", 0.5, 0.8333, 0.3548], ["C", 0.5, 0.3333, 0.3548], ["C", 0.6667, 0.6667, 0.3548], ["C", 0.8333, 0.0, 0.3548], ["C", 0.6667, 0.1667, 0.3548], ["C", 0.8333, 0.5, 0.3548], ["C", 0.0, 0.8333, 0.3548], ["C", 0.0, 0.3333, 0.3548], ["H", 0.1667, 0.6667, 0.3321], ["H", 0.3333, 0.0, 0.3321], ["H", 0.1667, 0.1667, 0.3321], ["H", 0.3333, 0.5, 0.3321], ["H", 0.5, 0.8333, 0.3321], ["H", 0.5, 0.3333, 0.3321], ["H", 0.6667, 0.6667, 0.3321], ["H", 0.8333, 0.0, 0.3321], ["H", 0.6667, 0.1667, 0.3321], ["H", 0.8333, 0.5, 0.3321], ["H", 0.0, 0.8333, 0.3321], ["H", 0.0, 0.3333, 0.3321], ["Si", 0.9975, 0.4938, 0.0004], ["Si", 0.1654, 0.8287, 0.0012], ["Si", 0.0023, 0.9991, 0.9998], ["Si", 0.1632, 0.3323, 0.9994], ["Si", 0.3314, 0.668, 0.0009], ["Si", 0.3335, 0.1618, 0.9984], ["Si", 0.4947, 0.4991, 0.9983], ["Si", 0.6641, 0.8337, 0.0002], ["Si", 0.5039, 0.9996, 0.0024], ["Si", 0.6632, 0.3321, 0.9994], ["Si", 0.8355, 0.6712, 0.9986], ["Si", 0.8324, 0.1659, 0.0016], ["C", 0.1633, 0.6624, 0.0138], ["C", 0.3334, 0.9968, 0.0134], ["C", 0.1684, 0.167, 0.0121], ["C", 0.3307, 0.4999, 0.0127], ["C", 0.4991, 0.8316, 0.0145], ["C", 0.4969, 0.333, 0.0123], ["C", 0.6654, 0.6655, 0.0118], ["C", 0.8337, 0.9983, 0.0131], ["C", 0.6671, 0.1684, 0.0143], ["C", 0.8323, 0.5012, 0.0117], ["C", 0.0008, 0.833, 0.0136], ["C", 0.9987, 0.331, 0.0147], ["Si", 0.1659, 0.6655, 0.0537], ["Si", 0.3332, 0.9996, 0.0535], ["Si", 0.1673, 0.167, 0.0528], ["Si", 0.3327, 0.4997, 0.0531], ["Si", 0.4998, 0.8327, 0.054], ["Si", 0.499, 0.3333, 0.0527], ["Si", 0.6664, 0.666, 0.0527], ["Si", 0.8336, 0.9996, 0.0533], ["Si", 0.6669, 0.1674, 0.0539], ["Si", 0.8329, 0.5004, 0.0528], ["Si", 0.9999, 0.8331, 0.0535], ["Si", 1.0, 0.333, 0.0539], ["C", 0.1667, 0.5, 0.0667], ["C", 0.3333, 0.8333, 0.0667], ["C", 0.1667, 1.0, 0.0667], ["C", 0.3333, 0.3333, 0.0667], ["C", 0.5, 0.6667, 0.0667], ["C", 0.5, 0.1667, 0.0667], ["C", 0.6667, 0.5, 0.0667], ["C", 0.8333, 0.8333, 0.0667], ["C", 0.6667, 1.0, 0.0667], ["C", 0.8333, 0.3333, 0.0667], ["C", 0.0, 0.6667, 0.0667], ["C", 0.0, 0.1667, 0.0667], ["Si", 0.1667, 0.5, 0.107], ["Si", 0.3333, 0.8333, 0.107], ["Si", 0.1667, 1.0, 0.107], ["Si", 0.3333, 0.3333, 0.107], ["Si", 0.5, 0.6667, 0.107], ["Si", 0.5, 0.1667, 0.107], ["Si", 0.6667, 0.5, 0.107], ["Si", 0.8333, 0.8333, 0.107], ["Si", 0.6667, 1.0, 0.107], ["Si", 0.8333, 0.3333, 0.107], ["Si", 0.0, 0.6667, 0.107], ["Si", 0.0, 0.1667, 0.107], ["C", 0.1667, 0.6667, 0.1204], ["C", 0.3333, 0.0, 0.1204], ["C", 0.1667, 0.1667, 0.1204], ["C", 0.3333, 0.5, 0.1204], ["C", 0.5, 0.8333, 0.1204], ["C", 0.5, 0.3333, 0.1204], ["C", 0.6667, 0.6667, 0.1204], ["C", 0.8333, 0.0, 0.1204], ["C", 0.6667, 0.1667, 0.1204], ["C", 0.8333, 0.5, 0.1204], ["C", 0.0, 0.8333, 0.1204], ["C", 0.0, 0.3333, 0.1204], ["Si", 0.1667, 0.6667, 0.1605], ["Si", 0.3333, 0.0, 0.1605], ["Si", 0.1667, 0.1667, 0.1605], ["Si", 0.3333, 0.5, 0.1605], ["Si", 0.5, 0.8333, 0.1605], ["Si", 0.5, 0.3333, 0.1605], ["Si", 0.6667, 0.6667, 0.1605], ["Si", 0.8333, 0.0, 0.1605], ["Si", 0.6667, 0.1667, 0.1605], ["Si", 0.8333, 0.5, 0.1605], ["Si", 0.0, 0.8333, 0.1605], ["Si", 0.0, 0.3333, 0.1605], ["C", 1.0, 0.5, 0.1737], ["C", 0.1667, 0.8333, 0.1737], ["C", 0.0, 0.0, 0.1737], ["C", 0.1667, 0.3333, 0.1737], ["C", 0.3333, 0.6667, 0.1737], ["C", 0.3333, 0.1667, 0.1737], ["C", 0.5, 0.5, 0.1737], ["C", 0.6667, 0.8333, 0.1737], ["C", 0.5, 1.0, 0.1737], ["C", 0.6667, 0.3333, 0.1737], ["C", 0.8333, 0.6667, 0.1737], ["C", 0.8333, 0.1667, 0.1737], ["Si", 1.0, 0.5, 0.2139], ["Si", 0.1667, 0.8333, 0.2139], ["Si", 0.0, 0.0, 0.2139], ["Si", 0.1667, 0.3333, 0.2139], ["Si", 0.3333, 0.6667, 0.2139], ["Si", 0.3333, 0.1667, 0.2139], ["Si", 0.5, 0.5, 0.2139], ["Si", 0.6667, 0.8333, 0.2139], ["Si", 0.5, 1.0, 0.2139], ["Si", 0.6667, 0.3333, 0.2139], ["Si", 0.8333, 0.6667, 0.2139], ["Si", 0.8333, 0.1667, 0.2139], ["C", 0.1667, 0.6667, 0.2273], ["C", 0.3333, 0.0, 0.2273], ["C", 0.1667, 0.1667, 0.2273], ["C", 0.3333, 0.5, 0.2273], ["C", 0.5, 0.8333, 0.2273], ["C", 0.5, 0.3333, 0.2273], ["C", 0.6667, 0.6667, 0.2273], ["C", 0.8333, 0.0, 0.2273], ["C", 0.6667, 0.1667, 0.2273], ["C", 0.8333, 0.5, 0.2273], ["C", 0.0, 0.8333, 0.2273], ["C", 0.0, 0.3333, 0.2273], ["H", 0.1667, 0.6667, 0.2501], ["H", 0.3333, 0.0, 0.2501], ["H", 0.1667, 0.1667, 0.2501], ["H", 0.3333, 0.5, 0.2501], ["H", 0.5, 0.8333, 0.2501], ["H", 0.5, 0.3333, 0.2501], ["H", 0.6667, 0.6667, 0.2501], ["H", 0.8333, 0.0, 0.2501], ["H", 0.6667, 0.1667, 0.2501], ["H", 0.8333, 0.5, 0.2501], ["H", 0.0, 0.8333, 0.2501], ["H", 0.0, 0.3333, 0.2501], ["O", 0.3402, 0.6857, 0.6172], ["Ge", 0.0977, 0.9359, 0.6398], ["O", 0.5216, 0.2138, 0.9145], ["O", 0.3522, 0.1653, 0.766], ["O", 0.7367, 0.6892, 0.7559], ["O", 0.152, 0.0713, 0.814], ["O", 0.4619, 0.8356, 0.8427], ["O", 0.8269, 0.1614, 0.6163], ["O", 0.4603, 0.1288, 0.6639], ["O", 0.5217, 0.0012, 0.9674], ["O", 0.9152, 0.4244, 0.8168], ["O", 0.6658, 0.0203, 0.9193], ["O", 0.4183, 0.4943, 0.7697], ["Ge", 0.7937, 0.4732, 0.7999], ["O", 0.6974, 0.062, 0.8126], ["Ge", 0.5448, 0.0174, 0.8327], ["O", 0.2384, 0.8475, 0.8694], ["O", 0.6722, 0.8649, 0.6171], ["Ge", 0.5071, 0.2616, 0.6384], ["O", 0.5542, 0.9065, 0.6615], ["O", 0.9618, 0.6264, 0.8704], ["Ge", 0.2267, 0.7329, 0.9429], ["O", 0.7198, 0.5608, 0.8188], ["O", 0.4855, 0.9915, 0.6156], ["Ge", 0.5683, 0.0716, 0.6808], ["Ge", 0.2989, 0.8374, 0.7031], ["Ge", 0.6457, 0.5824, 0.6391], ["O", 0.8278, 0.881, 0.7114], ["O", 0.6573, 0.3171, 0.6161], ["O", 0.9756, 0.2313, 0.9159], ["O", 0.1909, 0.7006, 0.8158], ["Ge", 0.0638, 0.8117, 0.8788], ["Ge", 0.5636, 0.6583, 0.7592], ["O", 0.2786, 0.8249, 0.665], ["Ga", 0.9771, 0.53, 0.8996], ["O", 0.6568, 0.7034, 0.6649], ["O", 0.8359, 0.3848, 0.9178], ["Ge", 0.7189, 0.7084, 0.6997], ["O", 0.6526, 0.3237, 0.7824], ["Ge", 0.0614, 0.1773, 0.6471], ["O", 0.3351, 0.1406, 0.9641], ["Ge", 0.8346, 0.0528, 0.9079], ["O", 0.8384, 0.1738, 0.9669], ["Ge", 0.9851, 0.316, 0.9491], ["O", 0.1342, 0.2405, 0.7714], ["O", 0.844, 0.0113, 0.7677], ["Ge", 0.3205, 0.469, 0.8704], ["Ge", 0.641, 0.5494, 0.852], ["O", 0.9392, 0.5955, 0.7777], ["Ge", 0.841, 0.8853, 0.8558], ["O", 0.377, 0.8874, 0.9264], ["Ge", 0.2672, 0.198, 0.8389], ["O", 0.3347, 0.69, 0.9658], ["O", 0.0126, 0.993, 0.9651], ["Ge", 0.3991, 0.8383, 0.6381], ["O", 0.8095, 0.6066, 0.7011], ["O", 0.1466, 0.5971, 0.9183], ["O", 0.7427, 0.1595, 0.6691], ["O", 0.156, 0.5127, 0.771], ["Ga", 0.4349, 0.0782, 0.9432], ["O", 0.0012, 0.4785, 0.9654], ["O", 0.4778, 0.5506, 0.8497], ["O", 0.1759, 0.8594, 0.617], ["Ge", 0.2348, 0.4142, 0.7593], ["Ge", 0.0631, 0.5561, 0.7958], ["O", 0.1505, 0.3003, 0.6178], ["Ge", 0.9873, 0.6847, 0.688], ["O", 0.9807, 0.7934, 0.6611], ["O", 0.1701, 0.1015, 0.6588], ["O", 0.0183, 0.5446, 0.6786], ["O", 0.2303, 0.5676, 0.8655], ["O", 0.4998, 0.5215, 0.6156], ["Ge", 0.4752, 0.2149, 0.7938], ["O", 0.0518, 0.8152, 0.917], ["O", 0.4722, 0.4959, 0.964], ["Ge", 0.7424, 0.0212, 0.6424], ["O", 0.2012, 0.3048, 0.8531], ["Ge", 0.5474, 0.8715, 0.9406], ["O", 0.3276, 0.1423, 0.8687], ["O", 0.6497, 0.5406, 0.9197], ["O", 0.3546, 0.1858, 0.6158], ["O", 0.574, 0.4198, 0.6588], ["Ge", 0.1702, 0.0981, 0.7767], ["Ga", 0.6791, 0.3946, 0.9302], ["O", 0.6489, 0.3161, 0.9653], ["O", 0.4322, 0.3057, 0.8201], ["O", 0.8228, 0.0257, 0.8707], ["O", 0.7494, 0.7111, 0.8704], ["Ge", 0.9408, 0.8473, 0.9413], ["O", 0.4632, 0.9976, 0.7113], ["Ge", 0.4979, 0.5531, 0.9283], ["O", 0.1443, 0.3311, 0.9648], ["O", 0.6298, 0.3999, 0.8699], ["O", 0.1257, 0.8014, 0.7119], ["O", 0.3532, 0.4344, 0.9053], ["O", 0.0534, 0.3115, 0.6674], ["Ge", 0.5106, 0.2171, 0.8769], ["O", 0.7936, 0.8624, 0.8201], ["O", 0.8026, 0.6485, 0.6178], ["O", 0.6539, 0.8388, 0.9657], ["Ge", 0.102, 0.4828, 0.6548], ["O", 0.1573, 0.8134, 0.966], ["O", 0.8478, 0.6911, 0.9633], ["Ge", 0.7251, 0.9349, 0.7951], ["O", 0.8529, 0.9024, 0.9175], ["O", 0.5024, 0.7152, 0.9195], ["Ga", 0.8827, 0.8858, 0.7486], ["O", 0.5945, 0.1282, 0.8626], ["O", 0.4338, 0.0504, 0.8102], ["Ge", 0.3445, 0.5732, 0.7029], ["O", 0.893, 0.0264, 0.6577], ["O", 0.0239, 0.9324, 0.8621], ["O", 0.0673, 0.9429, 0.7578], ["O", 0.2948, 0.5699, 0.6672], ["O", 0.0091, 0.9913, 0.6148], ["O", 0.5597, 0.7933, 0.7795], ["O", 0.5331, 0.6339, 0.7169], ["Ge", 0.2754, 0.7319, 0.8489], ["O", 0.0392, 0.5029, 0.6207], ["O", 0.2398, 0.4145, 0.7217], ["O", 0.3291, 0.7099, 0.7199]]}, "definitions": "The barrier for holes is the channel's valence edge less the insulator's, and that for electrons is the insulator's conduction edge less the channel's. By our own rule, the glass's valence edge passes over one filled level for every 20 anions, which in oxides usually puts it 0.2 to 0.7 eV under the highest, and with nitrogen can put it further. Its conduction edge passes over up to as many empty levels that are spread over fewer than ten atoms.", "run_times": ["r²SCAN and HSE06 on the channel's crystal (8 atoms): 8 s on 16 vCPUs (Intel Xeon).", "melt, quench and vibrations of the glass with PET-MAD, 6 runs (115 atoms): 2,161 to 2,364 s each on 4 vCPUs (AMD EPYC).", "r²SCAN relaxation of the glass in the DFT code, 6 runs (115 atoms): 174 to 769 s each on 16 vCPUs (AMD EPYC, Intel Xeon).", "levels of the glass in the DFT code, once with HSE06 and twice with dielectric-dependent PBE0, 6 runs (115 atoms): 509 to 985 s each on 16 vCPUs (AMD EPYC, Intel Xeon).", "melt and quench of the insulator on the channel with PET-MAD, 10 runs (289 atoms): 1,034 to 2,108 s each on 16 vCPUs (AMD EPYC, Intel Xeon).", "r²SCAN relaxation of the stack in the DFT code, 10 runs (385 atoms): 196 to 466 s each on 16 vCPUs (AMD EPYC, Intel Xeon)."]}